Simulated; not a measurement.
{"formula": "Cd3UO6", "space_group": "R-3", "property": "refractive index and optical absorption", "method": {"name": "r²SCAN by independent particles, moved to HSE06's gap, without excitons, local fields, phonons or spin–orbit coupling", "program": "dft", "known_error": "In our tests on 54 crystals with direct gaps over 1.2 eV, it missed the refractive index measured below the gap by 3% on average, while Abbe numbers were about a quarter too high, and absorption near the edge was often only half the measured."}, "notes": ["With an empty 5f shell, the real absorption can begin far under HSE06's gap. UO₃'s begins about 1 eV under it (Wei et al., Chem. Sci. 16, 6744, 2025), and uranyl salts absorb from 2.5 eV (Skrodzki et al., Sci. Rep. 8, 11629, 2018), though our HSE06 gives UO₂F₂ a gap of 5.0 eV. If p, d or f levels of uranium form a band edge, spin–orbit coupling mixes them, which can brighten a weak or forbidden transition, though not one that parity forbids. r²SCAN misplaces the f levels of uranium, so the transitions from or to them are unreliable.", "The onsets share the error of HSE06's gap. In our three tests on gaps that end in an empty f level, HSE06 without spin–orbit coupling lay 0 to 1.1 eV above the measured optical gap.", "Coordinates of k are in the reciprocal axes of the conventional cell.", "The remaining notes are on the crystal's structure and ground state.", "Where empty 5f levels set the gap, that in r²SCAN can be far narrower than a hybrid functional's, and we haven't tested it against measurement.", "With spin–orbit coupling a gap in r²SCAN is usually too narrow, so it needn't be nearer the real one than the gap without."], "caution": "Some of these results are doubtful; see the notes after them.", "structure": {"cell": {"a": 9.481, "c": 11.193}, "sites": [["Cd", "18f", 0.0399, 0.2691, 0.2098], ["U", "3a", 0, 0, 0], ["U", "3b", 0, 0, 0.5], ["O", "18f", 0.0212, 0.1842, 0.886], ["O", "18f", 0.0242, 0.198, 0.4006]], "relaxed_in": "r²SCAN", "starting_structure": "a calculated one from the Alexandria database"}, "values": {"refractive_index_at_long_wavelengths": 2.05, "electronic_permittivity": 4.19, "refractive_index_at_589_nm": 2.1, "refractive_index_at_589_nm_by_polarisation": {"across c": 2.11, "along c": 2.09}, "birefringence_at_long_wavelengths": 0.02, "birefringence_at_589_nm": 0.023, "abbe_number": 25, "onset_of_direct_absorption_at_1_per_μm_eV": 3.79, "onset_above_band_gap_eV": 0.15, "onset_of_direct_absorption_at_10_per_μm_eV": 4.48, "direct_absorption_at_589_nm_per_μm": 0, "efficiency_of_an_ideal_solar_cell_0.5_μm_thick_by_direct_absorption_percent": 0.4}, "ground_state": {"method": "r²SCAN", "program": "dft", "energy_above_hull_meV_per_atom": 17, "magnetic_order": "none"}, "notes_on_the_results": {"notes": ["Every transition is moved up by 1.58 eV, which makes the least direct gap 3.64 eV, as in HSE06. That is also its band gap.", "The transition across r²SCAN's least direct gap, at a point near k = (0.54, −0.12, 0.21), is forbidden or nearly so: its Kane energy 2|p|²/m is under 0.01 eV. The first transition at that point whose mean Kane energy is 1 eV or more lies 3.02 eV higher.", "The polarisations' onsets lie close together: their spread, from where one reaches 1 per μm to where all do, is 0.07 eV.", "Up to 11 eV, the mean ε₂, smoothed by 0.1 eV, has peaks of 3.4 at 4.9 eV and 5.8 at 7.6 eV.", "Spin–orbit coupling, which is left out, narrows the least direct gap by 0.23 eV, and may move the onsets by as much."]}, "run_times": {"this_property": ["HSE06 single point with band energies (20 atoms, 32 k-points, bands at 1 k-point): 38 s on 16 vCPUs (AMD EPYC).", "r²SCAN single point with independent-particle optics (20 atoms, 54 k-points, 196 bands, k·p interpolation between the k-points): 48 s on 4 vCPUs (AMD EPYC).", "r²SCAN single point with independent-particle optics (20 atoms, 54 k-points, 1 k-point for the optics, 53 empty bands): 19 s on 4 vCPUs (AMD EPYC).", "Together these used 15 vCPU-minutes."]}}